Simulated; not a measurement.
{"formula": "Sn0.5Y0.5Te", "space_group": "Fm-3m", "property": "random alloy", "of": {"alloy": "Sn1-xYxTe", "x": 0.5}, "method": {"name": "r²SCAN+rVV10 on a special quasirandom cell of 60 atoms, at 0 K and without the entropy of mixing", "program": "The DFT code, and icet 4.0 for the arrangement", "known_error": "We have no test on such alloys, and in our tests on eight alloys of two metals, the mixing energy missed the measured or fitted one by 17 meV per atom on average, and by 48 in Cu–Au."}, "notes": ["Neither end member was found to have moments, and the cell was calculated without spin.", "The distances are means over each shared site's 6 nearest atoms in the structure that is given, and leave out any bond that the cell has formed since.", "Our list of phases has no other structure of this formula, so none was compared."], "caution": "Some of these results are doubtful; see the notes after them.", "structure": {"cell": {"a": 6.431}, "sites": [[{"Sn": 0.5, "Y": 0.5}, "4a", 0, 0, 0], ["Te", "4b", 0.5, 0.5, 0.5]], "relaxed_in": "r²SCAN+rVV10", "starting_structure": "one between the relaxed SnTe and YTe, both begun in the structure of SnTe, which is a measured one from the Crystallography Open Database"}, "values": {"mixing_energy_meV_per_atom": -42.3, "interaction_parameter_eV_per_shared_site": -0.338, "formation_energy_eV_per_atom": -0.956, "density_g_per_cm3": 5.84, "volume_Å3_per_atom": 32.91, "volume_above_vegards_law_percent": 9.8, "mean_lengths_of_the_given_structures_bonds_Å": {"Sn–Te": 3.73, "Y–Te": 3.17}}, "ground_state": {"method": "r²SCAN+rVV10", "program": "dft", "energy_above_hull_meV_per_atom": 168}, "notes_on_the_results": {"notes": ["The cell didn't keep the structure that is given, since its atoms moved up to 3.8 Å from their sites and it was strained by 8%, so its values are those of a distorted form.", "By a learned potential, YTe would distort in this structure and gain 7 meV per atom. Its energy and volume leave that out, while the alloy's cell was free to distort, so the mixing energy may be too low, and the departure from Vegard's law may be the distortion's.", "Among measured and predicted phases the hull is of Y2Te3 (Fddd), SnTe (Fm-3m) and Sn, and lies 210 meV per atom below the end members in this structure, from which the mixing energy is taken.", "The mixing energy takes the end members on their usual meshes, and would be −42.9 meV per atom with them on the cell's own k-points. In our tests on small cells of metals, the k-points left errors of up to 4 meV per atom in the mixing energy.", "Two Sn atoms in the cell lie only 2.84 Å apart, against 3.86 for the nearest two of Y, so its values may be those of bonded pairs.", "The structure is the supercell's average, in SnTe's symmetry, and the atoms lie up to 3.78 Å from its sites. A learned potential took the relaxation's first steps, and DFT finished it.", "The formation energy is relative to hcp Y (ferromagnetic in r²SCAN+rVV10, unlike the real metal; the moments lower it by about 40 meV per atom), grey Sn and trigonal Te."]}, "run_times": {"this_property": ["r²SCAN+rVV10 single point, 9 runs (2 atoms): from 4 s (5×5×5 k-mesh, spin-polarised) to 26 s (1,440 k-points) on 4 vCPUs (AMD EPYC), summing to 89 s.", "r²SCAN+rVV10 single point (60 atoms, 48 k-points): 3.5 min on 16 vCPUs (AMD EPYC).", "r²SCAN+rVV10 relaxation, 5 runs (2 atoms): from 5 s (7×7×7 k-mesh, 4 steps) to 11 s (15×15×15 k-mesh, 3 steps) on 4 vCPUs (AMD EPYC), summing to 37 s.", "r²SCAN+rVV10 relaxation (60 atoms, 3×3×3 k-mesh, 6 steps): 5.8 min on 16 vCPUs (AMD EPYC).", "r²SCAN+rVV10 single point with band energies, 4 runs (2 atoms): from 4 s (7×7×7 k-mesh, bands at 11 k-points) to 7 s (7×7×7 k-mesh, bands at 377 k-points) on 4 vCPUs (AMD EPYC), summing to 22 s.", "r²SCAN+rVV10 single point with density of states (2 atoms, 13×13×13 k-mesh): 5 s on 4 vCPUs (AMD EPYC).", "r²SCAN+rVV10+SOC single point with density of states (2 atoms, 13×13×13 k-mesh): 10 s on 16 vCPUs (AMD EPYC).", "r²SCAN+rVV10+SOC single point with band energies (2 atoms, 13×13×13 k-mesh, bands at 9 k-points): 10 s on 4 vCPUs (AMD EPYC).", "r²SCAN+rVV10+SOC single point with band energies (2 atoms, 13×13×13 k-mesh, with a search for the band edges over many further k-points): 6 s on 16 vCPUs (AMD EPYC).", "The learned potential PET-MAD, first guess at the structure, which DFT may not use (2 atoms): 10 s on 4 vCPUs (Intel Xeon).", "The learned potential PET-MAD, relaxations of the shaken end members, with the choice of their supercell (60 atoms): 88 s on 4 vCPUs (Intel Xeon).", "icet and the learned potential PET-MAD, search for a special quasirandom structure, and its relaxation to start DFT from (60 atoms): 95 s on 4 vCPUs (Intel Xeon).", "r²SCAN+rVV10 relaxation, unconverged, 3 runs (60 atoms, 3×3×3 k-mesh): from 5.8 min (6 steps) to 7.8 min (7 steps) on 16 vCPUs (AMD EPYC), summing to 21 min.", "Together these used 8.5 vCPU-hours.", "Of these, the runs added for a random alloy's supercell (methods run: r²SCAN+rVV10, a learned potential) used 8.4 vCPU-hours.", "A calculation may also rest on runs that weren't added for it.", "Its runs, timed or not, include those on its pure end members."]}}